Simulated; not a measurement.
{"formula": "PdPS", "space_group": "Pbcn", "property": "Seebeck coefficient against doping and temperature", "of": {"carriers": "holes"}, "method": {"name": "Boltzmann equation at a constant relaxation time, on HSE06's bands with spin–orbit coupling, as our own script fitted them to its levels and r²SCAN's", "program": "The DFT code and BoltzTraP2 26.3.1", "known_error": "In our only tests with gaps over 1 eV in r²SCAN, on three oxides and TiCoSb, whose gaps reach 2.2 eV, it fell short of all 14 measured coefficients, typically by a third. Our checks add no k-points between the lines that a note describes, so a value can occasionally be off by several times what they show, above all where many bands cross near an edge, as in a supercell."}, "notes": ["Each mass is that of one parabolic band with as many holes and the same conductivity or Seebeck coefficient.", "The values without an axis are for grains of all orientations side by side.", "While one sign of carrier conducts, the coefficient depends on how the relaxation time changes with energy, and not on its length. The second set of values has scattering in proportion to the density of states, which in doped crystals missed measurements by more, nearly always falling short, and sometimes had the wrong sign.", "Doping only moves the Fermi level in the static crystal's bands, which is crude at 10²¹ per cm³. Phonon drag and polarons are left out, and whether the crystal can be so doped or so heated isn't calculated."], "caution": "Some of these results are doubtful; see the notes after them.", "values": {"net_doping_per_cm3": [1e+18, 1e+19, 1e+20, 1e+21], "seebeck_coefficient_microvolt_per_K": {"300 K": [732, 534, 335, 135], "600 K": [780, 581, 382, 182], "900 K": [805, 607, 408, 208]}, "seebeck_coefficient_with_scattering_by_density_of_states_microvolt_per_K": {"300 K": [740, 541, 345, 154], "600 K": [788, 590, 391, 187], "900 K": [803, 606, 407, 203]}, "seebeck_coefficient_by_axis_microvolt_per_K": {"a": {"300 K": [727, 528, 330, 129], "600 K": [771, 572, 374, 172], "900 K": [795, 596, 398, 196]}, "b": {"300 K": [741, 542, 344, 141], "600 K": [786, 588, 389, 188], "900 K": [812, 614, 415, 214]}, "c": {"300 K": [745, 547, 349, 155], "600 K": [802, 604, 406, 205], "900 K": [829, 632, 433, 232]}}, "conductivity_over_relaxation_time_1e18_per_ohm_m_s": {"300 K": [0.013, 0.13, 1.3, 13], "600 K": [0.013, 0.13, 1.3, 13], "900 K": [0.012, 0.12, 1.2, 12]}, "conductivity_over_relaxation_time_by_axis_1e18_per_ohm_m_s": {"a": {"300 K": [0.026, 0.26, 2.6, 25], "600 K": [0.024, 0.24, 2.4, 23], "900 K": [0.022, 0.22, 2.1, 21]}, "b": {"300 K": [0.0078, 0.078, 0.78, 8.0], "600 K": [0.0079, 0.079, 0.79, 8.0], "900 K": [0.0078, 0.078, 0.78, 7.8]}, "c": {"300 K": [0.0062, 0.062, 0.62, 6.4], "600 K": [0.0069, 0.069, 0.69, 7.2], "900 K": [0.0074, 0.074, 0.74, 7.6]}}, "undoped_seebeck_coefficient_microvolt_per_K": {"900 K": -440}, "undoped_seebeck_coefficient_with_scattering_by_density_of_states_microvolt_per_K": {"900 K": -785}, "undoped_seebeck_coefficient_by_axis_microvolt_per_K": {"a": {"900 K": 944}, "b": {"900 K": -675}, "c": {"900 K": -844}}, "undoped_conductivity_over_relaxation_time_1e18_per_ohm_m_s": {"900 K": 0.00035}, "undoped_conductivity_over_relaxation_time_by_axis_1e18_per_ohm_m_s": {"a": {"900 K": 0.0002}, "b": {"900 K": 0.00033}, "c": {"900 K": 0.00051}}, "undoped_carriers_of_each_sign_per_cm3": {"900 K": 8400000000000000.0}, "fermi_level_below_the_valence_band_top_eV": {"300 K": [-0.16, -0.1, -0.04, 0.04], "600 K": [-0.36, -0.25, -0.12, 0.01], "900 K": [-0.58, -0.4, -0.22, -0.02]}, "conductivity_mass_in_electron_masses": {"300 K": [2.1, 2.1, 2.1, 2.2], "600 K": [2.2, 2.2, 2.2, 2.2], "900 K": [2.3, 2.3, 2.3, 2.3]}, "seebeck_mass_in_electron_masses": {"300 K": [6.4, 6.3, 6.3, 5.3], "600 K": [4.6, 4.6, 4.5, 4.1], "900 K": [3.7, 3.7, 3.7, 3.4]}, "highest_power_factor_over_relaxation_time_1e10_W_per_m_K2_s": {"300 K": 26, "600 K": 42, "900 K": 52}, "doping_at_that_power_factor_per_cm3": {"300 K": 6e+20, "600 K": 1e+21, "900 K": 1e+21}, "seebeck_coefficient_at_that_power_factor_microvolt_per_K": {"300 K": 179, "600 K": 182, "900 K": 208}, "gap_of_these_bands_eV": 1.8}, "structure": {"cell": {"a": 13.397, "b": 5.686, "c": 5.705}, "sites": [["Pd", "8d", 0.1128, 0.2468, 0.1588], ["P", "8d", 0.0815, 0.1305, 0.7811], ["S", "8d", 0.1525, 0.364, 0.5455]], "relaxed_in": "r²SCAN+rVV10", "starting_structure": "a calculated one from the Materials Project"}, "ground_state": {"method": "r²SCAN+rVV10", "program": "dft", "energy_above_hull_meV_per_atom": 0, "magnetic_order": "none"}, "notes_on_the_results": {"notes": ["The bands are r²SCAN's, corrected by a fit to HSE06's own levels at 47 k-points. Near the edges the fit misses a point that is left out of it by about 9 meV, on average.", "The bands have a gap of 1.80 eV, against a gap of 1.04 eV in r²SCAN with spin–orbit coupling.", "The sums count the calculated bands' states within 1.2 eV of the band edges, with BoltzTraP2's limit on the Fermi function's argument (fd._FD_XMAX) set to 60. For the second set, our script finds the mean squared velocity at each energy in bins of 0.005 meV, on up to eight randomly shifted k-meshes.", "BoltzTraP2 interpolated the bands from 1,579 k-points that symmetry leaves distinct, and misses further points near the edges by about 1 meV. The crystal's lattice planes lie up to 13.4 Å apart, so each k-point near a band edge was put on a line of 16 across the zone, at right angles to those planes. As a check, the sums were repeated with lines of half as many, and with a Fourier series that is smoother from one line to the next, each time with other random shifts. That changes the given tables of Seebeck coefficients and conductivities by 2% or less, with a coefficient's size taken as at least 86 μV/K and at most 500.", "The undoped values hang on the gap, and the coefficient above all on the assumption that electrons and holes have the same relaxation time. At 900 K they hold only for a perfect crystal, since a real one's defects can outnumber so few carriers. At 300 and 600 K so few carriers cross the gap that they aren't given.", "The highest power factor is sought among the dopings of 10¹⁷ to 10²¹ per cm³ that give the coefficient the carriers' own sign, and leave the Fermi level within 0.5 eV of the gap. At 600 and 900 K it is still rising at one of those limits.", "The remaining notes are on the crystal's structure and ground state.", "Learned potentials relaxed some other structures of this formula and put them higher, and DFT didn't calculate them, so one may still be lower.", "At its size, the gap in r²SCAN+rVV10 is typically 20 to 40% too narrow, by our tests, and can be under half the real one."]}, "run_times": {"this_property": ["r²SCAN single point (24 atoms, 24 k-points): 19 s on 4 vCPUs (Intel Xeon 6975P-C).", "r²SCAN single point (24 atoms, 100 k-points): 8 s on 16 vCPUs (AMD EPYC).", "r²SCAN single point with band energies (24 atoms, 24 k-points, bands at 73 k-points): 24 s on 16 vCPUs (Intel Xeon).", "r²SCAN single point with band energies, 3 runs (24 atoms, 24 k-points): from 17 s (bands at 31 k-points) to 67 s (bands at 41 k-points) on 4 vCPUs, summing to 1.9 min.", "r²SCAN+SOC single point with band energies, 12 runs (24 atoms, 24 k-points): from 18 s (bands at 5 k-points) to 65 s (bands at 53 k-points) on 16 vCPUs (AMD EPYC), summing to 8.9 min.", "Gaussian-process model of a hybrid's correction to the bands, 4 runs: 2 to 5 s each on 4 vCPUs (AMD EPYC), summing to 15 s.", "HSE06+SOC single point with band energies, 6 runs (24 atoms, 8 k-points, light settings): from 69 s (bands at 6 k-points) to 2.0 min (bands at 9 k-points) on 32 vCPUs (AMD EPYC), summing to 8.9 min.", "r²SCAN+SOC single point with band energies, 17 runs (24 atoms, 24 k-points): from 64 s (bands at 67 k-points) to 3.9 min (bands at 68 k-points) on 16 vCPUs (Intel Xeon), summing to 37 min.", "BoltzTraP2, band interpolation and Boltzmann transport, 3 runs (24 atoms, 20 bands): from 43 s (847 irreducible k-points) to 67 s (1,579 irreducible k-points) on 4 vCPUs (Intel Xeon), summing to 2.6 min.", "Together these used 18 vCPU-hours."]}}